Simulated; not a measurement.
{"formula": "NaErS2", "space_group": "R-3m", "property": "elastic stiffness", "method": {"name": "r²SCAN, from the stresses under strains of about 1% with the atoms relaxed, at 0 K", "program": "our DFT code", "known_error": "In our tests of r²SCAN on semiconductors and insulators without moments, the bulk modulus was typically 6% from the measured one (167 crystals), and the shear modulus 4%, mostly too high (57)."}, "notes": ["The constants are the independent ones, in Voigt's notation, with x along a and y in the plane of a and b.", "The first three moduli are a polycrystal's, as Hill's means of Reuss's and Voigt's bounds, and they give the sound speeds and the Debye temperature. The hydrostatic bulk modulus is a single crystal's, in the limit of zero pressure. The minimum conductivity is Cahill's estimate of what vibrations alone would carry in the same solid fully disordered, at high temperature, and isn't the crystal's.", "An elastically stable crystal can still have unstable vibrations.", "With 4f held in the core, any softening from those electrons' order or their response to a strain is left out. In our tests on 19 such crystals of trivalent lanthanides, eight of them elements, the bulk modulus was typically 4% from the measured one.", "The remaining notes are on the crystal's structure and ground state.", "Er is calculated as trivalent, with its 4f electrons held in the core, so their moment and levels are left out. Its PAW file is pslibrary's, regenerated with an added f projector that was set by agreement with VASP.", "The gap in r²SCAN is usually too narrow, but the 4f levels that are left out, above all Pr's and Tb's, can really lie inside a wide gap, and make the real one narrower still."], "caution": "The crystal's structure or ground state is in some doubt; see the notes after the results.", "values": {"bulk_modulus_GPa": 51.5, "shear_modulus_GPa": 35.2, "young_modulus_GPa": 86.1, "poisson_ratio": 0.22, "elastically_stable": true, "elastic_constants_GPa": {"C11": 121, "C12": 29.8, "C13": 25.1, "C33": 75.3, "C44": 29.0, "C14": 5.2}, "density_g_per_cm3": 4.78, "hydrostatic_bulk_modulus_GPa": 50.2, "bulk_modulus_bounds_GPa": [50.2, 52.9], "shear_modulus_bounds_GPa": [34.0, 36.4], "universal_anisotropy_index": 0.41, "bulk_over_shear_modulus": 1.46, "young_moduli_along_x_y_z_GPa": [107, 107, 66.9], "linear_compressibilities_along_x_y_z_per_TPa": [4.99, 4.99, 9.96], "longitudinal_sound_speed_km_per_s": 4.54, "transverse_sound_speed_km_per_s": 2.72, "mean_sound_speed_km_per_s": 3.01, "debye_temperature_K": 319, "minimum_lattice_thermal_conductivity_W_per_m_K": 0.7}, "structure": {"cell": {"a": 3.931, "c": 19.821}, "sites": [["Na", "3a", 0, 0, 0], ["Er", "3b", 0, 0, 0.5], ["S", "6c", 0, 0, 0.2421]], "relaxed_in": "r²SCAN", "starting_structure": "a measured one from the Crystallography Open Database"}, "ground_state": {"method": "r²SCAN", "program": "our DFT code", "energy_above_hull_meV_per_atom": 0, "magnetic_order_without_4f_moments": "none"}, "notes_on_the_results": {"notes": ["The remaining notes are on the crystal's structure and ground state.", "Learned potentials relaxed some other structures of this formula and put them higher, and DFT didn't calculate them, so one may still be lower."]}, "run_times": {"this_property": ["Our DFT code, r²SCAN relaxation in a fixed cell for the elastic constants, 5 runs (4 atoms, 242 k-points): from 7 s (1 step) to 14 s (3 steps) on 4 vCPUs (AMD EPYC), summing to 55 s."]}}